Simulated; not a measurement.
{"material": "amorphous SiO₂/largely crystalline HfO₂ with an oxide layer of 50% Ba and 50% Ga", "family": "dipole layers between amorphous silica and largely crystalline hafnia", "design": {"dopant": "Ga", "codopant": "Ba", "share": 50}, "added_cations_1e14_per_cm2": {"Ba": 3.63, "Ga": 3.63}, "method": "Learned potentials made this structure. NEP89 quenched the two films, and PET-MAD relaxed them, and then, with every mass set to 25 u, melted the middle of the stack at 5000 K, held it at 3200 K for 4.5 ps, cooled it to 1400 K in 9 ps and then to 100 K, and relaxed it. r²SCAN at 500 eV (PAW, Γ point, dipole correction) then relaxed it for up to 12 steps, towards 0.12 eV/Å. Atoms tagged 0 stayed where the potentials put them, and those tagged 2 moved as one body. The undoped stacks' and crystalline oxides' values were calculated beforehand in the DFT code, with the same PAW files. A threshold shift is the vacuum step of a blank, which is the same stack with a layer of HfO₂, less this stack's.", "check_against_measurements": "This method missed its check: for six elements, differences between mean shifts were 0.32 V off, where 0.25 was allowed and predicting no change gives 0.44. That supports a large change's direction, and not its size. The other quantities are unchecked. No measured shift was compared for Ba. No measured shift was compared for Ga.", "limits": "There is no silicon channel, gate metal or fixed charge, and the layer was put at the interface by hand. The potentials have no explicit long-range electrostatics. PET-MAD's energies favour large dipoles more than r²SCAN's do, so it probably exaggerates differences between layers. The slab's free faces can set its gap. The melt's height is fixed by an assumed volume for each oxide, which the added thickness mostly repeats.", "note": "This is one small glass. Its step scatters from glass to glass by 0.6 to 1.2 V, depending on the layer, so only the mean of many is a prediction. A state's shares are as the DFT code divides it among the atoms, and another division would give other shares.", "zero_of_the_shifts": "The blank only adds HfO₂ to HfO₂, which should shift nothing, yet its vacuum step lies 0.26 ± 0.05 V from that of the stack with no layer, for an unknown cause. So the zero of these shifts is unsure by about that much, and those from the blank were mostly more negative than the measured ones.", "threshold_shift_of_all_cells_V": {"mean": -0.695, "standard_error": 0.082, "cells": 128, "mean_from_the_stack_with_no_layer": -0.43}, "r2SCAN": {"vacuum_step_hafnia_less_silica_eV": -0.381, "slab_gap_eV": 4.203, "highest_filled_state_shares": {"O": 0.95, "Si": 0.02, "Hf": 0.0, "Ga": 0.01, "Ba": 0.01}, "lowest_empty_state_shares": {"O": 0.65, "Si": 0.23, "Hf": 0.03, "Ga": 0.06, "Ba": 0.03}, "threshold_shift_V": -1.169, "largest_force_left_eV_per_angstrom": 0.065, "dopants": {"Ba": {"effective_coordination_number": 5.73, "oxygen_bond_angstrom": 2.77, "share_of_its_oxygens_on_Si": 0.55, "share_of_its_oxygens_on_Hf": 0.5}, "Ga": {"effective_coordination_number": 4.11, "oxygen_bond_angstrom": 1.866, "share_of_its_oxygens_on_Si": 0.29, "share_of_its_oxygens_on_Hf": 0.64}}, "Si_O_Si_bridges": 42, "oxygens_on_one_Si": 12, "O_O_bonds": 0}, "structure_from_the_learned_potentials": {"cell_angstrom": [10.5, 10.5, 29.0], "elements": "O O Si O O O O O O O Si O O O Si Si O O Si Si O O Si Si O O Si O Si Si O Si Si Si Si Si O Si Si O Si O Si O O O O O Si O O O O O O Si O O O O O O O Si O O Si O O O O O Hf O O Hf O O O O O Hf Hf Hf O Hf O O O O Hf O O O Hf O O Hf Hf O O O O O O O Hf O O O Hf Hf Hf O O O O O O O O Hf O O O Hf Hf Hf O Hf O Hf O O Hf O O O O Hf Hf Hf O O O Ga O Ga O Ga O Ga Ba O Ba Ba O O O O O Ba", "tags": "010111010010110100001001011111000111000000000101000011110111110111111000211212212211112222212211112211211212211121122121221121121222211211221221111111111111111111", "positions_angstrom": [[8.918, 8.432, 8.266], [4.53, 3.086, 14.29], [9.775, 1.052, 7.032], [8.157, 0.053, 9.885], [8.939, 8.336, 10.807], [5.791, 0.574, 10.893], [4.837, 8.443, 7.864], [0.507, 6.983, 11.03], [6.283, 1.078, 8.48], [0.777, 1.049, 6.445], [4.962, 7.786, 13.204], [5.702, 6.305, 5.435], [8.11, 9.462, 15.71], [4.911, 6.55, 9.858], [7.134, 6.383, 6.308], [8.546, 1.308, 18.865], [3.78, 4.45, 5.18], [2.109, 9.531, 5.32], [1.842, 8.138, 6.161], [5.511, 2.351, 7.834], [0.212, 9.176, 12.526], [2.535, 3.349, 7.134], [4.111, 5.93, 5.831], [8.216, 4.076, 10.384], [6.579, 3.515, 7.611], [0.782, 9.644, 10.026], [0.579, 0.839, 9.816], [4.335, 4.638, 11.512], [0.057, 8.528, 11.036], [8.1, 8.973, 9.59], [4.159, 5.885, 7.455], [8.142, 3.76, 7.333], [2.794, 3.078, 8.703], [2.93, 2.952, 14.07], [2.804, 4.118, 11.428], [0.163, 5.611, 11.934], [8.94, 2.442, 6.732], [2.239, 0.499, 6.018], [9.228, 8.556, 6.675], [8.087, 7.658, 5.906], [5.133, 6.892, 8.298], [8.111, 5.044, 6.308], [3.501, 2.99, 5.869], [4.367, 2.756, 8.903], [4.866, 2.257, 6.36], [0.171, 1.276, 11.333], [2.849, 6.98, 5.512], [6.925, 5.014, 10.716], [3.508, 9.333, 8.193], [3.264, 0.193, 7.299], [6.653, 6.576, 7.85], [2.259, 8.384, 7.73], [6.502, 8.688, 9.848], [1.659, 5.034, 12.028], [2.762, 2.789, 12.375], [5.311, 9.554, 10.589], [0.204, 7.961, 6.218], [2.417, 4.136, 9.83], [7.629, 2.536, 10.576], [5.777, 6.597, 12.399], [4.943, 8.986, 12.041], [8.839, 0.989, 17.325], [8.663, 4.085, 8.844], [7.006, 1.166, 9.991], [3.861, 9.65, 9.772], [9.519, 4.612, 11.2], [5.494, 5.664, 11.103], [1.874, 1.714, 9.255], [10.15, 5.845, 13.413], [9.102, 10.183, 6.423], [2.8, 1.732, 5.087], [9.939, 0.973, 8.652], [10.338, 8.083, 23.486], [3.494, 10.442, 18.23], [1.793, 0.188, 20.32], [6.837, 2.835, 23.489], [6.791, 5.241, 18.179], [1.59, 4.128, 23.86], [3.338, 1.36, 22.099], [4.987, 8.028, 19.668], [10.336, 9.334, 21.903], [3.338, 2.834, 23.487], [5.156, 1.247, 18.621], [10.375, 8.65, 19.704], [1.159, 1.32, 17.101], [8.62, 6.51, 17.672], [8.588, 1.689, 23.913], [3.338, 6.611, 22.101], [6.839, 6.61, 22.1], [8.586, 9.378, 23.861], [8.588, 5.498, 22.388], [8.535, 6.116, 15.85], [10.339, 6.612, 22.097], [1.587, 1.687, 23.911], [3.261, 9.236, 19.834], [6.913, 7.804, 17.853], [4.37, 2.04, 16.961], [10.459, 4.194, 19.712], [3.338, 8.084, 23.488], [5.087, 1.688, 23.912], [1.743, 8.006, 19.584], [10.06, 5.044, 17.978], [10.337, 1.361, 22.1], [6.379, 10.238, 18.001], [9.947, 0.779, 14.607], [5.088, 6.938, 23.913], [6.036, 9.003, 16.261], [6.837, 9.333, 21.904], [10.337, 4.085, 21.906], [9.931, 8.115, 17.579], [6.848, 9.052, 19.654], [10.142, 10.043, 16.61], [6.839, 8.083, 23.488], [1.556, 5.312, 20.312], [8.526, 7.865, 19.875], [5.084, 4.129, 23.861], [8.584, 4.13, 23.863], [7.142, 2.005, 15.199], [6.838, 1.361, 22.101], [3.559, 5.368, 18.081], [8.59, 6.937, 23.913], [5.088, 0.248, 22.388], [0.042, 10.238, 18.624], [1.755, 2.985, 19.34], [3.337, 4.084, 21.903], [3.262, 4.269, 19.708], [6.707, 4.067, 19.795], [1.586, 0.248, 22.385], [5.121, 5.376, 20.25], [5.087, 5.498, 22.388], [5.087, 9.378, 23.861], [8.586, 0.249, 22.388], [6.837, 4.083, 21.905], [5.986, 8.165, 14.387], [5.18, 6.537, 18.304], [1.586, 9.378, 23.859], [8.317, 0.115, 20.02], [8.563, 4.883, 20.259], [3.338, 9.332, 21.904], [10.338, 2.834, 23.489], [2.779, 0.458, 16.334], [1.587, 5.498, 22.388], [1.586, 6.938, 23.913], [5.121, 0.024, 20.302], [4.561, 7.694, 16.773], [9.82, 0.362, 12.723], [1.527, 9.462, 15.888], [1.055, 1.311, 18.982], [1.993, 4.047, 14.757], [5.358, 1.905, 15.374], [4.841, 10.487, 15.497], [8.026, 0.545, 14.663], [2.336, 6.587, 15.682], [4.843, 2.928, 19.694], [9.89, 3.78, 15.41], [8.396, 7.611, 13.68], [7.168, 2.227, 18.958], [9.802, 2.237, 19.407], [2.544, 1.424, 14.559], [3.449, 7.648, 13.629], [8.056, 10.495, 12.897], [2.655, 10.181, 12.743]]}, "structure_after_r2SCAN": {"cell_angstrom": [10.5, 10.5, 29.0], "elements": "O O Si O O O O O O O Si O O O Si Si O O Si Si O O Si Si O O Si O Si Si O Si Si Si Si Si O Si Si O Si O Si O O O O O Si O O O O O O Si O O O O O O O Si O O Si O O O O O Hf O O Hf O O O O O Hf Hf Hf O Hf O O O O Hf O O O Hf O O Hf Hf O O O O O O O Hf O O O Hf Hf Hf O O O O O O O O Hf O O O Hf Hf Hf O Hf O Hf O O Hf O O O O Hf Hf Hf O O O Ga O Ga O Ga O Ga Ba O Ba Ba O O O O O Ba", "tags": "010111010010110100001001011111000111000000000101000011110111110111111000211212212211112222212211112211211212211121122121221121121222211211221221111111111111111111", "positions_angstrom": [[8.918, 8.432, 8.266], [4.346, 3.341, 14.12], [9.775, 1.052, 7.032], [8.146, 0.088, 9.849], [8.918, 8.403, 10.807], [5.772, 0.605, 10.89], [4.837, 8.443, 7.864], [0.484, 7.081, 10.956], [6.283, 1.078, 8.48], [0.777, 1.049, 6.445], [4.903, 7.817, 13.181], [5.702, 6.305, 5.435], [7.991, 9.736, 15.571], [4.922, 6.582, 9.858], [7.134, 6.383, 6.308], [8.427, 1.687, 18.64], [3.78, 4.45, 5.18], [2.109, 9.531, 5.32], [1.842, 8.138, 6.161], [5.511, 2.351, 7.834], [0.172, 9.283, 12.506], [2.535, 3.349, 7.134], [4.111, 5.93, 5.831], [8.217, 4.112, 10.386], [6.579, 3.515, 7.611], [0.793, 9.705, 10.016], [0.588, 0.885, 9.803], [4.322, 4.632, 11.421], [0.036, 8.616, 11.023], [8.088, 9.008, 9.573], [4.159, 5.885, 7.455], [8.142, 3.76, 7.333], [2.794, 3.078, 8.703], [2.753, 3.123, 13.931], [2.758, 4.225, 11.335], [0.153, 5.723, 11.883], [8.94, 2.442, 6.732], [2.239, 0.499, 6.018], [9.228, 8.556, 6.675], [8.087, 7.658, 5.906], [5.133, 6.892, 8.298], [8.111, 5.044, 6.308], [3.501, 2.99, 5.869], [4.367, 2.756, 8.903], [4.866, 2.257, 6.36], [0.15, 1.37, 11.282], [2.849, 6.98, 5.512], [6.932, 5.057, 10.718], [3.508, 9.333, 8.193], [3.264, 0.193, 7.299], [6.653, 6.576, 7.85], [2.259, 8.384, 7.73], [6.494, 8.722, 9.833], [1.681, 5.221, 11.937], [2.599, 2.899, 12.249], [5.302, 9.584, 10.572], [0.204, 7.961, 6.218], [2.381, 4.207, 9.741], [7.614, 2.575, 10.575], [5.711, 6.601, 12.413], [4.918, 8.997, 12.004], [8.729, 1.373, 17.094], [8.663, 4.085, 8.844], [6.998, 1.194, 10.004], [3.853, 9.677, 9.757], [9.533, 4.667, 11.172], [5.485, 5.679, 11.099], [1.888, 1.734, 9.241], [10.114, 6.002, 13.341], [9.102, 10.183, 6.423], [2.8, 1.732, 5.087], [9.939, 0.973, 8.652], [10.224, 8.501, 23.284], [3.417, 10.762, 18.051], [1.694, 0.587, 20.115], [6.723, 3.253, 23.286], [6.659, 5.584, 17.983], [1.476, 4.547, 23.658], [3.223, 1.778, 21.897], [4.873, 8.405, 19.518], [10.222, 9.753, 21.7], [3.224, 3.252, 23.284], [5.062, 1.61, 18.42], [10.252, 9.005, 19.542], [1.069, 1.613, 16.919], [8.497, 6.798, 17.54], [8.474, 2.108, 23.71], [3.223, 7.029, 21.898], [6.725, 7.028, 21.898], [8.472, 9.796, 23.658], [8.474, 5.916, 22.186], [8.413, 6.384, 15.732], [10.224, 7.031, 21.894], [1.472, 2.106, 23.708], [3.155, 9.597, 19.658], [6.796, 8.134, 17.71], [4.262, 2.315, 16.743], [10.356, 4.556, 19.531], [3.224, 8.502, 23.285], [4.973, 2.106, 23.71], [1.629, 8.386, 19.42], [9.988, 5.38, 17.786], [10.223, 1.779, 21.898], [6.273, 10.591, 17.807], [9.833, 1.002, 14.496], [4.974, 7.356, 23.71], [5.923, 9.298, 16.119], [6.723, 9.752, 21.702], [10.223, 4.503, 21.704], [9.785, 8.435, 17.454], [6.731, 9.433, 19.492], [10.012, 10.334, 16.457], [6.725, 8.501, 23.285], [1.444, 5.689, 20.104], [8.394, 8.263, 19.76], [4.969, 4.547, 23.659], [8.47, 4.548, 23.66], [6.999, 2.261, 14.897], [6.724, 1.779, 21.898], [3.452, 5.714, 17.886], [8.476, 7.356, 23.71], [4.973, 0.666, 22.185], [-0.13, 10.601, 18.47], [1.64, 3.356, 19.118], [3.223, 4.502, 21.7], [3.144, 4.632, 19.518], [6.588, 4.431, 19.6], [1.472, 0.666, 22.183], [5.008, 5.758, 20.051], [4.973, 5.916, 22.186], [4.973, 9.796, 23.658], [8.472, 0.667, 22.185], [6.723, 4.501, 21.702], [5.916, 8.265, 14.344], [5.063, 6.903, 18.155], [1.472, 9.797, 23.656], [8.165, 0.533, 19.818], [8.45, 5.291, 20.029], [3.224, 9.751, 21.701], [10.224, 3.252, 23.286], [2.662, 0.687, 16.192], [1.473, 5.917, 22.186], [1.472, 7.356, 23.71], [5.012, 0.42, 20.108], [4.395, 8.082, 16.672], [9.788, 0.488, 12.66], [1.388, 9.705, 15.757], [0.929, 1.67, 18.789], [1.793, 4.186, 14.629], [5.223, 2.15, 15.148], [4.725, 10.736, 15.256], [7.9, 0.778, 14.485], [2.171, 6.741, 15.645], [4.733, 3.304, 19.476], [9.752, 3.926, 15.344], [8.331, 7.781, 13.599], [7.058, 2.619, 18.715], [9.687, 2.61, 19.185], [2.418, 1.589, 14.406], [3.383, 7.712, 13.588], [8.012, 10.648, 12.749], [2.653, 10.238, 12.725]]}, "run_times": ["melt and quench of 2 cells with the learned potential PET-MAD, 64 runs (162 atoms): 2,363 to 5,085 s each on 4 vCPUs (AMD EPYC, Intel Xeon).", "r²SCAN relaxation, 128 runs (162 atoms): 105 to 721 s each on 16 vCPUs (AMD EPYC, Intel Xeon).", "HSE06 single point, 4 runs (162 atoms): 420 to 1,134 s each on 16 vCPUs (AMD EPYC, Intel Xeon)."]}